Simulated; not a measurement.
{"fragment": "CH3CHCHC", "formula": "C4H5", "face": "Al₃Sc(111)", "about": "Part of a network of reactions for the thermal atomic layer deposition of Al3Sc on itself. The slab was cut from the crystal at rev-vdW-DF2's lattice (a = 4.094 Å), and is 7.3 Å thick, with its lowest 50% of atoms held and Al and Sc outermost. In rev-vdW-DF2 it had the lowest surface energy of 9 endings of 5 low-index faces that aren't polar, each in its smallest cell, at chemical potentials midway between those of the film's equilibria with its two neighbouring solids. In rev-vdW-DF2's tests of this slab with Cl, CO and an adatom, a finer k-mesh than the energies' moved an energy of adsorption by up to 0.03 eV (2.3%), a wider cell (where the site was the same) by 0.04 eV (2.8%), and more held layers by 0.11 eV (7.6%), where the percentages are of those energies' mean size.", "method": "Plane-wave PAW DFT. rev-vdW-DF2 made the structures and vibrations, from starts that learned potentials proposed, and r²SCAN+rVV10, optB88-vdW and RPBE are single points on those structures. optB88-vdW is close kin to rev-vdW-DF2, so their agreement shows little, and RPBE has no dispersion, so it binds large fragments too weakly. A star marks what is adsorbed. Each fragment is alone in its cell on a clean face, where a film that grows is crowded and rough. Energies are electronic, with no zero-point energy unless they say so. The slab is Al48Sc16, with its lowest 32 atoms held, in a cell of 1.16 nm² by 25 Å, with a dipole correction. Its k-mesh is 2×2 shifted for structures and 3×3 shifted for energies, which are extrapolated from a Gaussian smearing of 0.2 eV. Each energy had a search for lower electronic states. rev-vdW-DF2's also tested for a magnet, and the other methods have spin only where it found one. Free molecules and solids were relaxed in rev-vdW-DF2 too, in cells and meshes of their own, and each method has one cutoff for them and the slab. Atoms count as bonded within 1.22 times the sum of their covalent radii plus 0.1 Å, and hollows of different stacking aren't told apart. Wavenumbers are with the slab held still, so by the reduced mass the stretch of a bond to one of its atoms is too low, by up to about half where that atom is much the lighter.", "search": "The learned potential PET-MAD relaxed 112 starts, which were made by docking it at random sites. It then tried 64 changes to the lowest. Another learned potential relaxed 144 more starts. DFT relaxed 5 of the proposed structures.", "known_errors": ["Against 9 binding energies of H, O and small molecules on Ru, Rh and Ir, derived from measurements, the mean absolute error was 0.33 eV (29% of the mean size) in rev-vdW-DF2, 0.49 (43%) in r²SCAN+rVV10, 0.33 (29%) in optB88-vdW and 0.29 (25%) in RPBE. In rev-vdW-DF2, all of them were too strong. RPBE's error is mostly that of NH₃ and two alkanes, which it binds too weakly or not at all. In rev-vdW-DF2, 7 differences between them of over 0.2 eV (0.61 on average) were 25% off, and 100% had the right sign. So rev-vdW-DF2 missed our pass mark (0.2 eV and 25%, with differences under 50% off and 85% right in sign). Trends between faces are barely tested. No measured case had a halogen, a precursor or a large ligand, or was on Mo or a compound.", "A random 75 early fragments were searched again, about three times as hard and from another seed. In rev-vdW-DF2 that found a state over 0.1 eV lower (3% of a mean formation energy) in 6 of them, by at most 0.8 eV. The larger ones among them had had about 50 to 65 starts on PET-MAD, where later ones have 112."], "formation_energy_eV": {"reaction": "4 CH4(g) → CH3CHCHC* + 5.5 H2(g)", "rev-vdW-DF2": 3.87, "r²SCAN+rVV10": 4.42, "optB88-vdW": 3.76, "RPBE": 5.06, "range": "1.30 eV, 30% of their mean size (0.66 eV without RPBE)", "signs": "agree"}, "in_rev-vdW-DF2": {"bonded": "C to 2 Al and 1 Sc; C to 1 Sc (×2)", "bonds_to_the_slab_Å": {"C1–Al(s)": [1.97, 2.0], "C1–Sc(s)": [2.25], "C2–Sc(s)": [2.44], "C4–Sc(s)": [2.76]}, "own_bonds_Å": {"C1–C2": 1.42, "C2–H3": 1.1, "C2–C4": 1.39, "C4–H5": 1.1, "C4–C6": 1.5, "C6–H7": 1.1, "C6–H8": 1.1, "C6–H9": 1.1}, "bader_charge_e": -1.83, "bader_charges_e": {"C1": -1.62, "C2": -0.1, "H3": 0.01, "C4": -0.15, "H5": -0.01, "C6": 0.04, "H7": 0.0, "H8": 0.01, "H9": -0.0}, "work_function_eV": {"clean": 4.43, "with_it": 4.27}, "d_band_centre_of_the_bonded_atoms_when_clean_eV": 1.95, "largest_move_of_a_slab_atom_Å": 0.18, "wavenumbers_cm-1": "47 78 158 209 248 254 319 420 456 634 743 887 918 998 1085 1168 1230 1278 1358 1421 1429 1489 2911 2935 2966 2994 3009", "poses_and_their_eV_above_it_on_the_structures_mesh": [["C to 2 Al and 1 Sc; C to 1 Sc (×2)", 0.0], ["C to 2 Al and 1 Sc; C to 1 Sc (×2)", 0.04], ["C to 2 Al and 1 Sc; C to 1 Sc; C to 1 Al and 1 Sc", 0.05], ["C to 2 Al and 1 Sc; C to 1 Sc (×2)", 0.1]], "structure_Å": "C1 0.00 0.00 1.22; C2 0.92 -0.46 2.21; H3 1.58 0.29 2.68; C4 1.21 -1.78 2.52; H5 0.46 -2.54 2.26; C6 2.25 -2.18 3.51; H7 3.03 -1.41 3.62; H8 1.81 -2.36 4.51; H9 2.75 -3.12 3.22; Sc(s) 1.56 -0.96 -0.09; Al(s) -1.39 -0.94 0.13; Al(s) 0.08 1.64 0.13"}, "run_times": ["a search for a fragment's poses with the learned potential PET-MAD (73 atoms): 481 s on 16 vCPUs (AMD EPYC).", "relaxations with a learned potential, and not DFT (73 atoms): 21 s on one shared H100.", "rev-vdW-DF2 relaxation of a slab, 6 runs (64 to 73 atoms): 17 to 128 s each on 16 vCPUs (AMD EPYC).", "rev-vdW-DF2 single point on a slab, with a search for lower electronic states, 4 runs (64 to 73 atoms): 14 to 232 s each on 16 vCPUs (AMD EPYC).", "r²SCAN+rVV10 single point on a slab, with a search for lower electronic states, 2 runs (64 to 73 atoms): 59 to 99 s each on 16 vCPUs (AMD EPYC).", "optB88-vdW single point on a slab, with a search for lower electronic states, 2 runs (64 to 73 atoms): 23 to 29 s each on 16 vCPUs (AMD EPYC).", "RPBE single point on a slab, with a search for lower electronic states, 2 runs (64 to 73 atoms): 12 to 19 s each on 16 vCPUs (AMD EPYC).", "rev-vdW-DF2 force constants of an adsorbate by finite differences in the DFT code, 2 runs (73 atoms): 317 to 382 s each on 16 vCPUs (AMD EPYC)."]}